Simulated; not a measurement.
{"formula": "C28H24N2O2S", "space_group": "C2", "property": "refractive index and optical absorption", "method": {"name": "r²SCAN+rVV10 by independent particles, moved to HSE06's gap, without excitons, local fields, phonons or spin–orbit coupling", "program": "dft", "known_error": "In our tests on three crystals of molecules or rare-gas atoms the refractive index was 6 to 9% too high, partly because their relaxed cells are denser than the measured ones."}, "notes": ["The onsets rest on HSE06's gap, which is too narrow in such crystals, and leave out excitons, which lower a real edge and so take back much of that error, or reverse it. In our two tests, that gap lay 0.3 and 0.4 eV above the measured edge of absorption.", "Coordinates of k are in the reciprocal axes of the conventional cell.", "The remaining notes are on the crystal's structure and ground state.", "In a crystal of molecules, the gap in r²SCAN+rVV10 was typically 35 to 45% narrower than by G₀W₀ in our tests."], "values": {"refractive_index_at_long_wavelengths": 1.79, "electronic_permittivity": 3.21, "refractive_index_at_589_nm": 1.84, "refractive_index_at_589_nm_by_polarisation": {"at 50° from c": 1.8, "along b": 1.82, "at 17° from a": 1.88}, "birefringence_at_long_wavelengths": 0.075, "birefringence_at_589_nm": 0.08, "abbe_number": 24, "onset_of_direct_absorption_at_1_per_μm_eV": 4.61, "onset_above_band_gap_eV": 0.01, "onset_of_direct_absorption_at_10_per_μm_eV": 4.73, "direct_absorption_at_589_nm_per_μm": 0, "efficiency_of_an_ideal_solar_cell_0.5_μm_thick_by_direct_absorption_percent": 0.0}, "structure": {"cell": {"a": 17.782, "b": 5.278, "c": 13.666, "beta": 122.9}, "sites": [["C", "4c", 0.0387, 0, 0.1729], ["C", "4c", 0.036, 0.1417, 0.9327], ["C", "4c", 0.068, 0.7253, 0.3351], ["C", "4c", 0.0719, 0.7489, 0.4394], ["C", "4c", 0.0776, 0.927, 0.7858], ["C", "4c", 0.1011, 0.1335, 0.7444], ["C", "4c", 0.1135, 0.5296, 0.3205], ["C", "4c", 0.1206, 0.575, 0.5285], ["C", "4c", 0.1413, 0.7464, 0.8561], ["C", "4c", 0.1623, 0.357, 0.4103], ["C", "4c", 0.1659, 0.3782, 0.5142], ["C", "4c", 0.1893, 0.1577, 0.775], ["C", "4c", 0.2288, 0.7694, 0.8846], ["C", "4c", 0.2529, 0.9754, 0.844], ["H", "4c", 0.037, 0.9031, 0.4504], ["H", "4c", 0.0508, 0.2743, 0.6903], ["H", "4c", 0.076, 0.2508, 0.9095], ["H", "4c", 0.0812, 0.004, 0.9986], ["H", "4c", 0.1102, 0.5113, 0.2394], ["H", "4c", 0.1221, 0.589, 0.8888], ["H", "4c", 0.1233, 0.5971, 0.6093], ["H", "4c", 0.1966, 0.203, 0.3978], ["H", "4c", 0.1789, 0.4941, 0.1341], ["H", "4c", 0.2043, 0.2418, 0.5831], ["H", "4c", 0.2096, 0.3198, 0.7461], ["H", "4c", 0.2228, 0.1252, 0.0618], ["O", "4c", 0.1138, 0.9753, 0.1921], ["N", "4c", 0.0123, 0.8958, 0.2418], ["S", "2a", 0, 0.3595, 0]], "relaxed_in": "r²SCAN+rVV10", "starting_structure": "a measured one from the Crystallography Open Database"}, "ground_state": {"method": "r²SCAN+rVV10", "program": "dft", "energy_above_hull_meV_per_atom": 192, "magnetic_order": "none"}, "notes_on_the_results": {"notes": ["Every transition is moved up by 0.84 eV, which makes the least direct gap 4.61 eV, as in HSE06. That is also its band gap, to within 0.02 eV.", "The transition across r²SCAN+rVV10's least direct gap, at a point near k = (0.83, 0.45, 0.03), is weak: its Kane energy 2|p|²/m is 0.15 eV, as a mean over polarisations. The first transition at that point whose mean Kane energy is 1 eV or more lies 0.91 eV higher.", "The polarisations' onsets lie close together: their spread, from where one reaches 1 per μm to where all do, is 0.07 eV.", "Up to 12 eV, the mean ε₂, smoothed by 0.1 eV, has peaks of 3.8 at 5.5 eV and 6.5 at 6.2 eV.", "The remaining notes are on the crystal's structure and ground state.", "Its volume ends 8% smaller than in the measured structure from which it began. The calculation leaves out thermal and zero-point expansion."]}, "run_times": {"this_property": ["HSE06 single point with band energies (57 atoms, 16 k-points, bands at 6 k-points): 94 s on 16 vCPUs (Intel Xeon).", "r²SCAN+rVV10 single point with independent-particle optics (57 atoms, 36 k-points, 216 bands, k·p interpolation between the k-points): 47 s on 16 vCPUs (AMD EPYC).", "r²SCAN+rVV10 single point with independent-particle optics (57 atoms, 36 k-points, 1 k-point for the optics, 85 empty bands): 36 s on 16 vCPUs (AMD EPYC).", "Together these used 47 vCPU-minutes."]}}